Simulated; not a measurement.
{"formula": "Ni5Ga2Te4", "space_group": "P-3m1", "property": "band gap", "method": {"name": "HSE06, without phonons or spin–orbit coupling", "program": "dft", "known_error": "In our tests HSE06 closed several narrow gaps, of up to 0.3 eV, and an optical one of 0.75 eV. A zero can also be false where the real crystal has a lower symmetry."}, "notes": ["The calculation keeps the crystal's symmetry, so it could miss a gap that needs orbitals or charges to order, or atoms to pair."], "values": {"band_gap_eV": 0.0, "band_gap_with_spin_orbit_eV": null}, "structure": {"cell": {"a": 3.814, "c": 15.4}, "sites": [["Ni", "1a", 0, 0, 0], ["Ni", "2c", 0, 0, 0.1703], ["Ni", "2c", 0, 0, 0.3284], ["Ga", "2d", "1/3", "2/3", 0.254], ["Te", "2d", "1/3", "2/3", 0.593], ["Te", "2d", "1/3", "2/3", 0.9081]], "relaxed_in": "r²SCAN+rVV10", "starting_structure": "a calculated one from the Materials Project"}, "ground_state": {"method": "r²SCAN+rVV10", "program": "dft", "energy_above_hull_meV_per_atom": 74, "band_gap_eV": 0.0, "band_gap_with_spin_orbit_eV": 0.0, "magnetic_order": "none"}, "notes_on_the_results": {"notes": ["HSE06 with spin–orbit coupling wasn't run, since so plain a metal would have no gap with it either."]}, "run_times": {"this_property": ["HSE06 single point with band energies (11 atoms, 98 k-points, bands at 3 k-points): 85 s on 16 vCPUs (Intel Xeon).", "HSE06 single point (11 atoms, 98 k-points): 35 s on 16 vCPUs (Intel Xeon).", "Together these used 32 vCPU-minutes."]}}